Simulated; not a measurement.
{"material": "amorphous SiO₂/largely crystalline HfO₂ with an oxide layer of 75% Ac and 25% Pm", "family": "dipole layers between amorphous silica and largely crystalline hafnia", "design": {"dopant": "Ac", "codopant": "Pm", "share": 25}, "added_cations_1e14_per_cm2": {"Ac": 5.44, "Pm": 1.81}, "method": "Learned potentials made this structure. NEP89 quenched the two films, and PET-MAD relaxed them, and then, with every mass set to 25 u, melted the middle of the stack at 5000 K, held it at 3200 K for 4.5 ps, cooled it to 1400 K in 9 ps and then to 100 K, and relaxed it. r²SCAN in our DFT code at 500 eV (PAW, Γ point, dipole correction) then relaxed it for up to 12 steps, towards 0.12 eV/Å. Atoms tagged 0 stayed where the potentials put them, and those tagged 2 moved as one body. The undoped stacks' and crystalline oxides' values were calculated beforehand in our DFT code, with the same PAW files. A threshold shift is the vacuum step of a blank, which is the same stack with a layer of HfO₂, less this stack's. The learned potential is poor for open 4f shells, so it melted La in place of Pm, and only the DFT relaxation tells the two apart. There Pm is trivalent, with its 4f electrons held in the core, so their levels are left out of the gap.", "check_against_measurements": "This method missed its check: for six elements, differences between mean shifts were 0.32 V off, where 0.25 was allowed and predicting no change gives 0.44. That supports a large change's direction, and not its size. The other quantities are unchecked. No measured shift was compared for Ac. No measured shift was compared for Pm.", "limits": "There is no silicon channel, gate metal or fixed charge, and the layer was put at the interface by hand. The potentials have no explicit long-range electrostatics. PET-MAD's energies favour large dipoles more than r²SCAN's do, so it probably exaggerates differences between layers. The slab's free faces can set its gap. The melt's height is fixed by an assumed volume for each oxide, which the added thickness mostly repeats.", "note": "This is one small glass. Its step scatters from glass to glass by 0.6 to 1.2 V, depending on the layer, so only the mean of many is a prediction. A state's shares are as our DFT code divides it among the atoms, and another division would give other shares.", "caution": "Some of these results are doubtful; see the notes after them.", "zero_of_the_shifts": "The blank only adds HfO₂ to HfO₂, which should shift nothing, yet its vacuum step lies 0.26 ± 0.05 V from that of the stack with no layer, for an unknown cause. So the zero of these shifts is unsure by about that much, and those from the blank were mostly more negative than the measured ones.", "threshold_shift_of_all_cells_V": {"mean": -0.536, "standard_error": 0.059, "cells": 127, "mean_from_the_stack_with_no_layer": -0.267}, "r2SCAN": {"vacuum_step_hafnia_less_silica_eV": -0.799, "slab_gap_eV": 4.309, "highest_filled_state_shares": {"O": 0.94, "Si": 0.0, "Hf": 0.03, "Ac": 0.02, "Pm": 0.0}, "lowest_empty_state_shares": {"O": 0.52, "Si": 0.03, "Hf": 0.1, "Ac": 0.1, "Pm": 0.25}, "threshold_shift_V": -0.629, "largest_force_left_eV_per_angstrom": 0.408, "dopants": {"Ac": {"effective_coordination_number": 5.97, "oxygen_bond_angstrom": 2.526, "share_of_its_oxygens_on_Si": 0.48, "share_of_its_oxygens_on_Hf": 0.56}, "Pm": {"effective_coordination_number": 4.71, "oxygen_bond_angstrom": 2.332, "share_of_its_oxygens_on_Si": 0.6, "share_of_its_oxygens_on_Hf": 0.3}}, "Si_O_Si_bridges": 42, "oxygens_on_one_Si": 12, "O_O_bonds": 0}, "structure_from_the_learned_potentials": {"cell_angstrom": [10.5, 10.5, 30.0], "elements": "O Si Si Si O O O Si O O O Si Si O Si O Si Si Si O Si O O Si O O O Si Si O O O O O Si O O Si O O Si O O O O Si O O Si O O O O Si O Si O O O Si Si O O Si O O O O O O O O O O O O O O O Hf O O O Hf O O O Hf O O Hf O Hf O O O O Hf O O O Hf O O Hf O O Hf Hf Hf O O O Hf O Hf O O O O O Hf Hf Hf Hf O O O Hf Hf O O Hf O O O Hf Hf Hf O Hf O O O O O Ac O O O Ac O O O Ac Pm O Ac Pm O Ac Ac O O", "tags": "00111100000110111001000110100110001110100111110011010100111110001101111012212111111212121221211121122221122121122121221212122111122212221121222111111111111111111111", "positions_angstrom": [[3.377, 3.662, 5.983], [4.443, 4.417, 6.967], [7.214, 6.642, 9.105], [3.7, 3.923, 15.308], [7.961, 7.592, 13.938], [4.935, 7.65, 16.444], [4.053, 10.207, 8.432], [3.452, 9.07, 7.429], [10.32, 10.194, 5.797], [0.429, 7.787, 7.08], [9.6, 4.135, 7.295], [5.044, 10.096, 14.303], [4.307, 9.932, 10.068], [0.727, 4.237, 5.339], [6.912, 3.076, 11.265], [6.251, 10.266, 15.354], [9.566, 8.528, 10.223], [1.226, 7.245, 8.428], [0.24, 4.218, 8.413], [6.415, 4.222, 12.355], [5.361, 7.169, 6.911], [0.87, 9.965, 8.252], [9.397, 2.346, 5.306], [8.621, 8.844, 13.17], [0.767, 1.286, 10.092], [4.699, 8.564, 6.525], [8.228, 3.627, 10.576], [9.644, 3.925, 5.708], [10.428, 0.563, 8.927], [1.744, 1.397, 12.568], [9.646, 9.566, 14.19], [4.219, 6.012, 6.844], [7.773, 5.666, 7.939], [6.551, 6.678, 5.919], [2.094, 1.386, 11.009], [5.678, 2.874, 10.237], [0.08, 3.824, 9.96], [0.819, 9.331, 6.752], [3.341, 2.398, 15.776], [2.749, 7.837, 8.267], [1.814, 3.294, 6.186], [8.333, 7.667, 9.634], [2.997, 2.625, 10.499], [3.628, 10.122, 15.057], [7.316, 1.712, 11.969], [4.315, 7.854, 12.204], [6.019, 4.172, 6.574], [0.948, 5.666, 8.525], [6.408, 0.39, 12.051], [5.664, 0.138, 10.618], [9.992, 1.498, 7.673], [9.345, 10.08, 9.69], [1.41, 1.772, 5.776], [4.214, 3.533, 10.002], [2.364, 9.515, 6.301], [7.235, 5.285, 6.429], [4.448, 8.411, 10.671], [4.186, 4.864, 10.955], [0.499, 7.861, 9.783], [9.629, 4.078, 11.271], [5.618, 5.4, 11.536], [4.112, 3.984, 8.492], [5.928, 7.349, 8.439], [10.37, 1.303, 6.092], [6.618, 5.841, 10.372], [5.276, 0.77, 13.174], [1.483, 3.366, 7.784], [7.415, 9.723, 12.492], [2.98, 0.009, 10.832], [4.922, 8.829, 13.307], [2.756, 7.561, 12.477], [8.346, 4.826, 5.313], [9.687, 7.796, 16.364], [3.337, 5.384, 22.876], [10.336, 0.133, 22.873], [0.057, 9.564, 19.937], [6.836, 7.912, 22.686], [5.107, 1.518, 21.046], [8.935, 10.281, 17.371], [3.391, 8.836, 16.803], [4.979, 6.559, 21.026], [1.554, 1.528, 21.095], [0.439, 5.544, 14.407], [10.337, 3.91, 24.262], [3.016, 9.693, 20.21], [8.585, 2.617, 24.634], [4.979, 3.862, 19.992], [1.586, 1.247, 23.156], [6.732, 1.014, 19.044], [5.086, 7.869, 24.642], [3.337, 3.909, 24.259], [7.438, 5.846, 16.446], [5.088, 1.246, 23.156], [1.594, 9.819, 17.65], [3.279, 1.614, 19.087], [8.157, 8.848, 19.847], [3.335, 2.658, 22.673], [0.027, 9.595, 16.326], [10.409, 1.582, 19.043], [1.59, 5.057, 24.693], [3.336, 0.131, 22.87], [8.587, 6.502, 23.173], [1.586, 2.616, 24.627], [6.99, 6.44, 18.865], [3.281, 2.967, 20.591], [8.587, 10.313, 24.69], [10.337, 5.386, 22.881], [6.82, 7.474, 20.55], [10.336, 9.166, 24.269], [1.569, 0.362, 19.369], [4.581, 10.301, 17.635], [5.087, 2.615, 24.628], [10.329, 2.662, 22.675], [8.431, 5.001, 18.101], [5.087, 5.056, 24.692], [10.172, 7.599, 20.409], [10.328, 7.913, 22.687], [8.584, 7.87, 24.648], [9.929, 6.364, 18.828], [6.835, 2.66, 22.674], [2.957, 4.159, 13.871], [8.586, 1.25, 23.159], [4.815, 0.129, 19.602], [5.089, 6.498, 23.17], [6.838, 3.909, 24.261], [8.593, 6.609, 21.141], [5.381, 8.8, 19.989], [1.583, 3.947, 20.169], [8.792, 0.165, 19.368], [3.337, 9.165, 24.265], [6.839, 5.385, 22.878], [1.588, 10.312, 24.687], [10.389, 2.927, 20.57], [5.086, 10.312, 24.688], [1.584, 7.87, 24.64], [8.588, 5.058, 24.694], [6.793, 2.802, 20.145], [3.395, 7.726, 20.441], [6.837, 9.164, 24.268], [1.554, 6.967, 20.93], [1.587, 6.499, 23.17], [6.838, 0.132, 22.873], [3.334, 7.91, 22.685], [8.568, 1.476, 20.959], [3.139, 7.376, 18.443], [9.725, 5.607, 11.756], [8.541, 5.346, 14.355], [1.775, 8.275, 15.616], [8.669, 3.881, 19.952], [6.847, 3.546, 18.168], [0.97, 6.176, 16.837], [5.24, 6.569, 12.524], [9.703, 4.406, 16.669], [5.303, 4.0, 15.587], [1.613, 9.571, 13.463], [1.549, 5.558, 12.509], [3.013, 4.94, 16.398], [5.036, 5.497, 17.728], [5.499, 1.766, 16.636], [0.882, 0.536, 15.225], [7.31, 8.295, 16.592], [0.987, 2.674, 14.562], [10.078, 3.281, 12.613], [9.625, 8.539, 11.861]]}, "structure_after_r2SCAN": {"cell_angstrom": [10.5, 10.5, 30.0], "elements": "O Si Si Si O O O Si O O O Si Si O Si O Si Si Si O Si O O Si O O O Si Si O O O O O Si O O Si O O Si O O O O Si O O Si O O O O Si O Si O O O Si Si O O Si O O O O O O O O O O O O O O O Hf O O O Hf O O O Hf O O Hf O Hf O O O O Hf O O O Hf O O Hf O O Hf Hf Hf O O O Hf O Hf O O O O O Hf Hf Hf Hf O O O Hf Hf O O Hf O O O Hf Hf Hf O Hf O O O O O Ac O O O Ac O O O Ac Pm O Ac Pm O Ac Ac O O", "tags": "00111100000110111001000110100110001110100111110011010100111110001101111012212111111212121221211121122221122121122121221212122111122212221121222111111111111111111111", "positions_angstrom": [[3.377, 3.662, 5.983], [4.443, 4.417, 6.967], [7.224, 6.672, 9.103], [3.3, 4.34, 15.04], [7.661, 7.591, 13.586], [4.247, 8.23, 16.439], [4.053, 10.207, 8.432], [3.452, 9.07, 7.429], [10.32, 10.194, 5.797], [0.429, 7.787, 7.08], [9.6, 4.135, 7.295], [4.632, 10.425, 14.191], [4.239, 10.101, 10.081], [0.727, 4.237, 5.339], [6.785, 3.256, 11.338], [5.695, 10.887, 15.323], [9.552, 8.541, 10.165], [1.226, 7.245, 8.428], [0.24, 4.218, 8.413], [6.262, 4.435, 12.389], [5.361, 7.169, 6.911], [0.87, 9.965, 8.252], [9.397, 2.346, 5.306], [8.313, 8.9, 12.986], [0.726, 1.323, 10.074], [4.699, 8.564, 6.525], [8.046, 3.823, 10.567], [9.644, 3.925, 5.708], [10.428, 0.563, 8.927], [1.578, 1.706, 12.517], [9.149, 9.736, 14.069], [4.219, 6.012, 6.844], [7.773, 5.666, 7.939], [6.551, 6.678, 5.919], [2.021, 1.633, 10.991], [5.526, 3.001, 10.369], [-0.089, 3.718, 9.876], [0.819, 9.331, 6.752], [3.032, 2.77, 15.46], [2.749, 7.837, 8.267], [1.814, 3.294, 6.186], [8.363, 7.732, 9.465], [2.823, 2.928, 10.492], [3.116, 10.41, 14.748], [7.162, 1.877, 12.054], [4.142, 8.087, 12.394], [6.019, 4.172, 6.574], [0.948, 5.666, 8.525], [6.239, 0.551, 11.913], [5.634, 0.343, 10.419], [9.992, 1.498, 7.673], [9.336, 10.1, 9.667], [1.41, 1.772, 5.776], [4.121, 3.725, 10.043], [2.364, 9.515, 6.301], [7.235, 5.285, 6.429], [4.343, 8.663, 10.859], [4.15, 5.145, 10.822], [0.515, 7.907, 9.775], [9.514, 4.275, 11.128], [5.511, 5.654, 11.545], [4.112, 3.984, 8.492], [5.928, 7.349, 8.439], [10.37, 1.303, 6.092], [6.639, 6.089, 10.488], [4.962, 0.854, 12.885], [1.483, 3.366, 7.784], [7.18, 9.8, 12.244], [2.95, 0.297, 10.788], [4.839, 8.955, 13.56], [2.56, 7.886, 12.637], [8.346, 4.826, 5.313], [9.021, 8.263, 16.402], [2.437, 6.039, 22.674], [9.436, 0.788, 22.671], [-0.876, 10.179, 19.728], [5.936, 8.566, 22.484], [4.213, 2.134, 20.846], [8.251, 10.902, 17.107], [2.691, 9.408, 16.615], [4.111, 7.199, 20.834], [0.653, 2.14, 20.9], [-0.146, 5.843, 14.441], [9.437, 4.565, 24.059], [2.108, 10.319, 20.013], [7.685, 3.271, 24.431], [4.101, 4.459, 19.8], [0.686, 1.902, 22.953], [5.851, 1.618, 18.822], [4.186, 8.524, 24.439], [2.437, 4.563, 24.056], [6.724, 6.365, 16.418], [4.188, 1.9, 22.953], [0.864, 10.416, 17.467], [2.351, 2.226, 18.891], [7.155, 9.478, 19.358], [2.435, 3.312, 22.47], [-0.65, 10.034, 16.1], [9.535, 2.218, 18.827], [0.69, 5.711, 24.49], [2.436, 0.785, 22.668], [7.687, 7.157, 22.971], [0.686, 3.271, 24.424], [6.159, 7.002, 18.774], [2.4, 3.58, 20.38], [7.687, 10.968, 24.487], [9.437, 6.041, 22.678], [5.923, 8.153, 20.341], [9.436, 9.82, 24.066], [0.67, 0.96, 19.145], [3.783, 10.973, 17.414], [4.187, 3.27, 24.425], [9.429, 3.316, 22.472], [7.667, 5.575, 18.079], [4.187, 5.71, 24.489], [9.351, 8.217, 20.229], [9.428, 8.568, 22.484], [7.684, 8.525, 24.446], [9.157, 6.897, 18.757], [5.935, 3.314, 22.471], [2.59, 4.599, 13.596], [7.686, 1.904, 22.956], [3.897, 0.774, 19.372], [4.189, 7.152, 22.967], [5.938, 4.563, 24.059], [7.71, 7.368, 20.957], [4.446, 9.462, 19.854], [0.698, 4.562, 19.976], [7.919, 0.79, 19.066], [2.437, 9.819, 24.062], [5.939, 6.039, 22.676], [0.688, 10.966, 24.484], [9.524, 3.524, 20.377], [4.186, 10.966, 24.485], [0.684, 8.524, 24.438], [7.688, 5.712, 24.491], [5.93, 3.389, 20.001], [2.536, 8.361, 20.227], [5.937, 9.818, 24.065], [0.693, 7.598, 20.772], [0.687, 7.154, 22.967], [5.938, 0.786, 22.671], [2.434, 8.564, 22.482], [7.675, 2.05, 20.746], [2.298, 7.936, 18.268], [9.81, 5.838, 11.268], [7.864, 5.493, 14.51], [1.101, 8.726, 15.511], [7.782, 4.511, 19.941], [6.085, 4.089, 18.056], [0.314, 6.602, 16.775], [5.024, 6.742, 12.576], [8.942, 4.861, 16.748], [4.878, 4.492, 15.393], [1.105, 9.927, 13.262], [1.086, 6.08, 12.664], [2.41, 5.225, 16.127], [4.302, 6.005, 17.544], [5.016, 2.264, 16.501], [0.267, 0.912, 14.963], [6.651, 8.806, 16.673], [0.649, 3.075, 14.505], [9.801, 3.629, 12.574], [9.504, 8.603, 11.809]]}, "notes_on_the_results": {"known_limit": "Where our DFT code holds a lanthanide's 4f shell in the core, it uses pslibrary's PAW files with an added f projector. That projector was set by agreement with VASP, so a repeat in VASP isn't wholly independent. "}, "run_times": ["melt and quench of 2 cells with the learned potential PET-MAD, 64 runs (164 atoms): 2,032 to 6,404 s each on 4 vCPUs (AMD EPYC, Intel Xeon).", "r²SCAN relaxation in our DFT code, 127 runs (164 atoms): 385 to 2,608 s each on 16 vCPUs (AMD EPYC, Intel Xeon).", "HSE06 single point in our DFT code, 4 runs (164 atoms): 927 to 1,540 s each on 16 vCPUs (AMD EPYC)."]}